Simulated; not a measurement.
{"formula": "Ca2InN", "space_group": "R-3m", "property": "Bader charges", "method": {"name": "r²SCAN, with Bader's analysis of the density", "program": "our DFT code", "known_error": "In our tests on over 100 crystals, our DFT code's and VASP's mean charges of an element differed by 0.01 e in the median, and by about 0.3 e at most, in perchlorates, where our DFT code's match a calculation with all the electrons."}, "notes": ["A Bader charge is not an oxidation state: in a salt it's usually smaller, and in an alloy it also counts how the atoms share the space.", "Our own script averages the atoms' charges, and gives any maximum of the density on a bond between two like atoms of a non-metal or metalloid to those atoms.", "Electrons between the atoms, as in an electride, count as an atom's unless the density has a maximum there."], "values": {"mean_charges_e": {"Ca": 1.36, "In": -0.7, "N": -2.02}, "mean_basin_volumes_Å3": {"Ca": 14.7, "In": 42.1, "N": 20.2}}, "structure": {"cell": {"a": 3.523, "c": 25.57}, "sites": [["Ca", "6c", 0, 0, 0.2158], ["In", "3a", 0, 0, 0], ["N", "3b", 0, 0, 0.5]], "relaxed_in": "r²SCAN", "starting_structure": "a calculated one from the Alexandria database"}, "ground_state": {"method": "r²SCAN", "program": "our DFT code", "energy_above_hull_meV_per_atom": 58, "magnetic_order": "none"}, "notes_on_the_results": {"notes": ["The remaining notes are on the crystal's structure and ground state.", "The crystal lies 58 meV per atom above another structure of this formula, a measured one (COD 1531106) in space group Cmcm."]}, "run_times": {"this_property": ["Our DFT code, r²SCAN single point with Bader charges (4 atoms, 2,700 k-points): 21 s on 4 vCPUs (Intel Xeon)."]}}